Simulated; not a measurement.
{"formula": "LuV2O6", "space_group": "P-1", "property": "band gap", "method": {"name": "HSE06, without phonons or spin–orbit coupling", "program": "dft", "known_error": "In our tests on seven magnetic oxides of Ti or V, HSE06's gap was 0.9 to 2.2 eV wider than the measured one."}, "notes": ["Whether the gap is direct is judged in the zone of the magnetic cell, which is twice as large as the crystal's primitive cell and folds its bands.", "Excitations within a partly filled d shell can absorb light far below this gap.", "The remaining notes are on the crystal's structure and ground state.", "r²SCAN+U can choose the wrong magnetic order, or give one to a crystal that really has none.", "A U can give moments to a compound with one d electron that really has none, as it does the metal SrVO₃, and VO₂, whose ions really pair.", "With a U, an order of the d orbitals can distort a crystal far more than it really does."], "caution": "The crystal's structure or ground state is in some doubt; see the notes after the results.", "structure": {"cell": {"a": 5.083, "b": 6.584, "c": 7.247, "alpha": 74.67, "beta": 69.52, "gamma": 69.78}, "sites": [["Lu", "2i", 0.0266, 0.0337, 0.2197], ["V", "2i", 0.2476, 0.3572, 0.3547], ["V", "2i", 0.2823, 0.3794, 0.8333], ["O", "2i", 0.1415, 0.3836, 0.1238], ["O", "2i", 0.1774, 0.4487, 0.5865], ["O", "2i", 0.188, 0.1199, 0.8971], ["O", "2i", 0.1988, 0.1053, 0.4491], ["O", "2i", 0.3478, 0.7061, 0.2243], ["O", "2i", 0.381, 0.6923, 0.7439]], "relaxed_in": "r²SCAN+U (U = 1 eV on V)", "starting_structure": "a calculated one from the Alexandria database"}, "values": {"band_gap_eV": 2.61, "gap_type": "direct", "least_direct_gap_eV": 2.61, "sizes_of_the_largest_moments_within_atomic_spheres_μB": {"V": 0.72}}, "ground_state": {"method": "r²SCAN+U", "program": "dft", "energy_above_hull_meV_per_atom": 63, "band_gap_eV": 1.25, "magnetic_order": "antiferromagnetic", "kind_of_order_is_decided_in_this_method": false}, "notes_on_the_results": {"notes": ["The remaining notes are on the crystal's structure and ground state.", "The crystal's relaxation began in space group C2/m with 9 atoms in the primitive cell, and didn't keep that symmetry.", "Against the structure on which the magnetic orders were first compared, the lowest one's relaxation strains the crystal by up to 1.5% and shifts atoms by up to 0.30 Å."]}, "run_times": {"this_property": ["HSE06 single point with band energies (36 atoms, 20 k-points, bands at 9 k-points, spin-polarised): 71 s on 32 vCPUs (AMD EPYC)."]}}